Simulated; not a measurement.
{"step": "Al(CH3)I2* → AlI2* + CH3*", "face": "D0₂₃-ZrAl₃(110)", "about": "Part of a network of reactions for the thermal atomic layer deposition of ZrAl3 on itself. The slab was cut from the crystal at rev-vdW-DF2's lattice (a = 4.007, c = 17.296 Å), and is 8.6 Å thick, with its lowest 57% of atoms held and Al outermost. In rev-vdW-DF2 it had the lowest surface energy of 26 endings of 5 low-index faces that aren't polar, each in its smallest cell, at chemical potentials midway between those of the film's equilibria with its two neighbouring solids. In rev-vdW-DF2's tests of this slab with Cl, CO and an adatom, a finer k-mesh than the energies' moved an energy of adsorption by up to 0.03 eV (1.9%), a wider cell (where the site was the same) by 0.01 eV (0.7%), and more held layers by 0.05 eV (3.6%), where the percentages are of those energies' mean size. The film is taken to be this form of the crystal, though it may grow in another, or be amorphous.", "method": "Plane-wave PAW DFT in our DFT code. rev-vdW-DF2 made the structures and vibrations, from starts that learned potentials proposed, and r²SCAN+rVV10, optB88-vdW and RPBE are single points on those structures. optB88-vdW is close kin to rev-vdW-DF2, so their agreement shows little, and RPBE has no dispersion, so it binds large fragments too weakly. A star marks what is adsorbed. Each fragment is alone in its cell on a clean face, where a film that grows is crowded and rough. Energies are electronic, with no zero-point energy unless they say so. The slab is Al66Zr18, with its lowest 48 atoms held, in a cell of 1.47 nm² by 25 Å, with a dipole correction. Its k-mesh is 2×2 shifted for structures and 3×3 shifted for energies, which are extrapolated from a Gaussian smearing of 0.2 eV. Each energy had a search for lower electronic states. rev-vdW-DF2's also tested for a magnet, and the other methods have spin only where it found one. Wavenumbers are with the slab held still, so by the reduced mass the stretch of a bond to one of its atoms is too low, by up to about half where that atom is much the lighter. Reactants and products are each at their lowest found, and apart, from runs that aren't among those timed here. Free molecules and solids were relaxed in rev-vdW-DF2 too, in cells and meshes of their own, and each method has one cutoff for them and the slab. Atoms count as bonded within 1.22 times the sum of their covalent radii plus 0.1 Å, and hollows of different stacking aren't told apart.", "search": "The learned potential PET-MAD began 18 scans and 40 guesses with the bonds half made, and refined the lowest, which it also tried at 24 other places. Another learned potential climbed from 32 copies of the lowest tops. DFT tried 2 of the lowest paths, and a lower one may exist. Moves between sites and conformers are taken to be faster than the step. One calculator jumped between all these structures, which is the likely cause of any warning on its trajectory's energy.", "known_errors": ["Against 15 barriers of small molecules on Ru, Rh, Ir and NiAl, derived from measurements (three are those of functionals that match molecular beams, one of them RPBE), the mean absolute error was 0.41 eV (46% of the mean size) in rev-vdW-DF2, 0.50 (55%) in r²SCAN+rVV10, 0.35 (39%) in optB88-vdW and 0.16 (18%) in RPBE. On average rev-vdW-DF2 put the 7 from the gas 0.56 eV (77%) too low, the 5 splittings on the surface 0.29 eV (31%) too low and the 3 recombinations 0.28 eV (22%) too high. In rev-vdW-DF2, 29 differences between them of over 0.2 eV (0.87 on average) were 58% off, and 86% had the right sign. So rev-vdW-DF2 missed our pass mark (0.2 eV and 25%, with differences under 50% off and 85% right in sign). RPBE met it. Trends between faces are barely tested. No measured case had a halogen, a precursor or a large ligand, or was on Mo or a silicide.", "In all 26 whole reactions that were checked against tabulated enthalpies (of metal halides, carbonyls and RuO₄), all four methods put the way from the gaseous precursor to the film too far uphill, by a mean 1.6 to 1.9 eV a molecule (47% to 57% of the mean size). Their spread doesn't show this error, and how it's shared among the steps is unknown.", "A random 162 steps were searched again on PET-MAD alone, about three times as hard and from another seed. In rev-vdW-DF2 its top was over 0.1 eV lower (about 14% of a typical barrier) in 24, and that much higher in 11. Only 10 of the lower ones were converged saddles that lead to the products, and those were at most 0.5 eV lower.", "As a test of the program alone, VASP made r²SCAN+rVV10 single points on the same structures for 1099 steps of smaller fragments without spin. Its barriers differed from our DFT code's by a mean 0.004 eV (0.6% of their mean size), and by at most 0.03."], "outcome": "The top is a saddle that was converged on DFT's forces, with a negative curvature along its mode. DFT relaxations from its two sides gave the structures before and after it. Those could stop at 0.05 eV/Å, so either may be a shelf and no true minimum.", "top_above_the_reactants_eV": {"rev-vdW-DF2": 0.06, "r²SCAN+rVV10": 0.03, "optB88-vdW": 0.09, "RPBE": 0.07, "range": "0.06 eV, of values near zero (0.06 eV without RPBE)"}, "top_above_the_free_molecule_eV": {"rev-vdW-DF2": -1.95, "r²SCAN+rVV10": -2.05, "optB88-vdW": -1.89, "RPBE": -0.95, "range": "1.10 eV, 64% of their mean size (0.16 eV without RPBE)", "signs": "agree"}, "reaction_energy_eV": {"rev-vdW-DF2": 0.0, "r²SCAN+rVV10": 0.03, "optB88-vdW": 0.01, "RPBE": -0.13, "range": "0.16 eV, of values near zero (0.03 eV without RPBE)", "signs": "too near zero to tell"}, "rates": {"about": "By transition-state theory, at kT/h over the highest in free energy of the top and the two sides, with no tunnelling, diffusion or count of equivalent paths. Where two fragments meet, a constant is per site, and is to be multiplied by both coverages. The adsorbate's atoms vibrate harmonically on a rigid slab, with imaginary modes and those under 50 cm⁻¹ raised to that, which understates the entropy of what is loosely bound.", "°C": [200, 300, 400], "forward": {"rev-vdW-DF2_zero_point_change_to_the_top_eV": -0.02, "rev-vdW-DF2_prefactor_over_the_top_at_300_°C_per_s": "3.8e+12", "log10_rate_constant_per_s": {"rev-vdW-DF2": [12.2, 12.3, 12.3], "r²SCAN+rVV10": [12.5, 12.5, 12.6], "optB88-vdW": [11.8, 12.0, 12.1], "RPBE": [12.0, 12.1, 12.2], "range": [0.7, 0.5, 0.5], "range_without_RPBE": [0.7, 0.5, 0.5]}}, "backward": {"rev-vdW-DF2_zero_point_change_to_the_top_eV": 0.0, "rev-vdW-DF2_prefactor_over_the_top_at_300_°C_per_s": "6.3e+11", "log10_rate_constant_per_s": {"rev-vdW-DF2": [11.2, 11.3, 11.4], "r²SCAN+rVV10": [11.9, 11.9, 11.9], "optB88-vdW": [11.0, 11.1, 11.2], "RPBE": [9.7, 10.0, 10.3], "range": [2.2, 1.9, 1.6], "range_without_RPBE": [0.9, 0.8, 0.7]}}, "from_the_gas": {"about": "Of an ideal gas that is trapped at every collision, and then either leaves or takes this step, on 15 sites a nm².", "collisions_per_site_and_s_at_10_Pa": [4700.0, 4300.0, 3900.0], "log10_chance_per_collision": {"rev-vdW-DF2": [0.0, 0.0, 0.0], "r²SCAN+rVV10": [0.0, 0.0, 0.0], "optB88-vdW": [0.0, 0.0, 0.0], "RPBE": [0.0, 0.0, 0.0], "range": [0.0, 0.0, 0.0], "range_without_RPBE": [0.0, 0.0, 0.0]}}}, "in_rev-vdW-DF2": {"apart": {"Al(CH3)I2*": "Al to 3 Al and 1 Zr; I to 1 Al (×2)", "AlI2*": "Al to 4 Al and 1 Zr; I to 1 Al (×2)", "CH3*": "C to 1 Al"}, "along_the_path": {"before": {"eV_against_the_top_on_the_structures_mesh": -0.02, "parting_Al1–C2_Å": 2.18, "bonded": "Al to 3 Al and 1 Zr; C to 1 Al; I to 1 Al (×2)"}, "top": {"eV_against_the_top_on_the_structures_mesh": 0.0, "parting_Al1–C2_Å": 2.52, "bonded": "Al to 3 Al and 1 Zr; C to 1 Al; I to 1 Al (×2)"}, "after": {"eV_against_the_top_on_the_structures_mesh": -0.12, "parting_Al1–C2_Å": 3.42, "bonded": "Al to 4 Al and 1 Zr; C to 1 Al; I to 1 Al (×2)"}}, "at_the_top": {"bonds_to_the_slab_Å": {"Al1–Al(s)": [2.67, 2.89, 3.05], "Al1–Zr(s)": [2.76], "C2–Al(s)": [2.1], "I6–Al(s)": [2.99], "I7–Al(s)": [2.93]}, "own_bonds_Å": {"Al1–C2": 2.52, "C2–H3": 1.11, "C2–H4": 1.1, "C2–H5": 1.1, "Al1–I6": 2.65, "Al1–I7": 2.73}, "bader_charge_e": -1.3, "bader_charges_e": {"Al1": 0.87, "C2": -0.81, "H3": 0.03, "H4": 0.0, "H5": 0.0, "I6": -0.7, "I7": -0.69}, "work_function_eV": {"clean": 4.21, "with_it": 4.32}, "d_band_centre_of_the_bonded_atoms_when_clean_eV": 1.24, "largest_move_of_a_slab_atom_Å": 0.18, "wavenumbers_cm-1": "99i 24 33 40 59 71 95 125 159 213 243 320 392 539 636 1186 1376 1393 2900 2946 3003", "structure_Å": "Al1 0.00 0.00 1.28; C2 2.34 -0.08 2.21; H3 3.23 -0.69 2.46; H4 1.62 -0.37 3.00; H5 2.60 0.98 2.38; I6 -0.67 2.11 2.74; I7 -0.63 -2.21 2.74; Zr(s) -0.14 -0.07 -1.48; Al(s) 2.37 -0.54 0.17; Al(s) 0.35 -2.57 0.01; Al(s) -0.73 2.56 -0.22"}}, "notes": ["No barrier was sought between the gas and its adsorbed state."], "run_times": ["a search for a fragment's poses with the learned potential PET-MAD (91 atoms): 891 s on 16 vCPUs (Intel Xeon).", "a search for a step's saddles with the learned potential PET-MAD (91 atoms): 837 s on 16 vCPUs (AMD EPYC).", "rev-vdW-DF2 search for a saddle and its ends in our DFT code, with the learned potential PET-MAD choosing the steps (91 atoms): 1,581 s on 16 vCPUs (Intel Xeon).", "rev-vdW-DF2 relaxation of a slab in our DFT code (84 atoms): 34 s on 16 vCPUs (Intel Xeon).", "rev-vdW-DF2 single point on a slab in our DFT code, with a search for lower electronic states, 3 runs (84 to 91 atoms): 63 to 533 s each on 16 vCPUs (AMD EPYC, Intel Xeon).", "r²SCAN+rVV10 single point on a slab in our DFT code, with a search for lower electronic states, 2 runs (84 to 91 atoms): 99 to 146 s each on 16 vCPUs (AMD EPYC).", "optB88-vdW single point on a slab in our DFT code, with a search for lower electronic states, 2 runs (84 to 91 atoms): 56 to 65 s each on 16 vCPUs (AMD EPYC).", "RPBE single point on a slab in our DFT code, with a search for lower electronic states, 2 runs (84 to 91 atoms): 31 to 61 s each on 16 vCPUs (AMD EPYC, Intel Xeon).", "searches for saddles and their ends with a learned potential, and not DFT (91 atoms): 26 s on one shared H100.", "rev-vdW-DF2 force constants of an adsorbate by finite differences in our DFT code, 2 runs (91 atoms): 203 to 581 s each on 16 vCPUs (AMD EPYC, Intel Xeon)."]}